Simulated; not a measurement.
{"formula": "ZrF4", "space_group": "P4_2/m", "property": "phonon spectrum", "method": {"name": "harmonic phonons by finite displacements in r²SCAN", "program": "The DFT code for the forces and phonopy 4.13 for the interpolation, with our own scripts for the force constants and sums", "known_error": "In our tests of r²SCAN on insulators without moments, the highest optical frequency at Γ, without any longitudinal shift, was typically 1.3% from the measured one (91 crystals) and the entropy at 298 K 1.2% (62), with nine in ten within about 6 and 4%, but one soft polar mode was 30% too low."}, "notes": ["The force constants are from frozen waves at 6 distinct wavevectors, on a superlattice that is at least 15 Å across.", "The LO–TO splitting is from Born charges and ε∞ found by perturbation theory with r²SCAN.", "The optical frequencies at Γ are without the shift of the longitudinal modes.", "The sums over the modes are given whether or not the crystal survives to each temperature, and leave out anharmonicity and thermal expansion.", "An instability between the calculated wavevectors could be missed, as could a weak one to a uniform strain.", "The Debye temperature is that of a Debye spectrum with the same mean frequency, and can lie far from the usual one, which rests on the sound waves.", "The dispersion's lines are in the reciprocal axes of the conventional cell, and run from Γ up to the wave that doubles the primitive cell. A point with * is interpolated, which is least sure for the lowest branches, and can make a real mode imaginary. At ζ = 0 the longitudinal modes have their shift for that direction. Only the lowest and the highest modes are listed, and … stands for the rest.", "The remaining notes are on the crystal's structure and ground state.", "The gap of a halide in r²SCAN is typically 25 to 35% too narrow, by our tests."], "values": {"has_imaginary_modes": false, "highest_frequency_cm-1": 644, "optical_frequencies_at_gamma_cm-1": [74, 74, 85, 85, 92, 94, 113, 113, 114, 117, 122, 124, 130, 141, 141, 144, 157, 164, 166, 166, 178, 178, 178, 179, 184, 184, 185, 192, 197, 197, 208, 209, 214, 214, 215, 215, 221, 221, 231, 231, 238, 238, 240, 247, 250, 254, 257, 258, 258, 262, 262, 265, 265, 265, 265, 266, 277, 281, 281, 297, 308, 320, 324, 324, 333, 333, 337, 338, 338, 339, 350, 353, 359, 369, 369, 371, 371, 381, 382, 386, 386, 386, 399, 400, 400, 402, 402, 406, 407, 418, 420, 420, 425, 427, 427, 435, 435, 436, 439, 454, 456, 459, 468, 468, 471, 471, 501, 501, 501, 511, 556, 591, 591, 616, 616, 616, 631], "highest_longitudinal_frequency_at_gamma_cm-1": 644, "frequencies_at_zone_boundary_cm-1": {"Z": [40, 40, 61, 61, 108, 108, 117, 117, 125, 125, 131, 131, 132, 132, 145, 145, 146, 146, 156, 156, 160, 160, 162, 162, 173, 173, 189, 189, 190, 190, 197, 197, 197, 197, 212, 212, 213, 213, 221, 221, 222, 222, 240, 240, 250, 250, 251, 251, 254, 254, 261, 261, 267, 267, 268, 268, 272, 272, 279, 279, 287, 287, 292, 292, 304, 304, 311, 311, 321, 321, 342, 342, 345, 345, 353, 353, 368, 368, 371, 371, 379, 379, 387, 387, 395, 395, 403, 403, 406, 406, 412, 412, 413, 413, 413, 413, 427, 427, 439, 439, 444, 444, 457, 457, 464, 464, 475, 475, 499, 499, 502, 502, 592, 592, 603, 603, 621, 621, 632, 632], "X": [48, 50, 75, 76, 86, 87, 108, 111, 112, 118, 119, 119, 120, 132, 135, 141, 145, 146, 152, 155, 165, 168, 171, 175, 176, 177, 178, 180, 181, 182, 192, 197, 197, 198, 199, 201, 205, 206, 218, 218, 222, 227, 229, 232, 235, 236, 240, 246, 247, 251, 255, 258, 262, 264, 266, 267, 287, 287, 288, 292, 301, 301, 311, 312, 317, 319, 324, 325, 328, 328, 328, 341, 343, 346, 350, 351, 368, 368, 371, 373, 373, 378, 387, 387, 391, 393, 400, 402, 407, 412, 414, 415, 419, 420, 423, 425, 425, 430, 431, 440, 442, 444, 451, 453, 456, 460, 461, 464, 499, 500, 504, 505, 592, 595, 600, 607, 618, 621, 629, 630], "M": [56, 56, 80, 81, 106, 107, 110, 111, 120, 120, 134, 135, 137, 138, 138, 150, 153, 155, 157, 157, 161, 161, 168, 171, 171, 172, 174, 175, 178, 180, 186, 186, 193, 198, 198, 200, 202, 202, 205, 208, 218, 218, 221, 221, 239, 239, 247, 250, 250, 258, 270, 270, 271, 277, 277, 279, 281, 288, 290, 293, 293, 299, 299, 312, 313, 313, 321, 321, 330, 330, 342, 342, 342, 346, 346, 356, 368, 368, 372, 374, 375, 376, 376, 384, 399, 400, 400, 400, 400, 406, 408, 410, 417, 418, 420, 420, 431, 434, 434, 436, 441, 442, 447, 450, 457, 457, 466, 466, 499, 502, 504, 504, 601, 601, 602, 602, 619, 622, 633, 636], "R": [85, 88, 92, 96, 112, 115, 123, 126, 128, 129, 131, 133, 135, 136, 138, 147, 149, 156, 157, 159, 161, 162, 166, 167, 168, 169, 174, 177, 189, 189, 192, 195, 200, 207, 207, 209, 210, 216, 216, 218, 228, 229, 233, 233, 234, 237, 244, 248, 251, 252, 262, 263, 266, 269, 270, 274, 276, 278, 278, 279, 291, 299, 303, 306, 307, 311, 315, 319, 320, 321, 326, 329, 336, 344, 351, 353, 354, 361, 367, 368, 377, 381, 388, 388, 393, 393, 397, 401, 406, 409, 411, 412, 415, 421, 422, 423, 428, 433, 433, 440, 444, 446, 450, 450, 456, 458, 465, 468, 497, 498, 501, 502, 605, 609, 612, 612, 624, 628, 631, 633], "A": [107, 107, 115, 115, 120, 120, 124, 124, 127, 127, 138, 138, 139, 139, 144, 144, 149, 149, 158, 158, 162, 162, 164, 164, 171, 171, 182, 182, 184, 184, 186, 186, 206, 206, 206, 206, 207, 207, 217, 217, 228, 228, 232, 232, 239, 239, 244, 244, 253, 253, 263, 263, 264, 264, 274, 274, 276, 276, 293, 293, 299, 299, 304, 304, 311, 311, 312, 312, 316, 316, 321, 321, 337, 337, 355, 355, 358, 358, 375, 375, 381, 381, 382, 382, 398, 398, 398, 398, 406, 406, 409, 409, 410, 410, 417, 417, 435, 435, 435, 435, 440, 440, 447, 447, 459, 459, 466, 466, 498, 498, 501, 501, 605, 605, 618, 618, 624, 624, 644, 644]}, "dispersion_cm-1": {"(ζ, 0, 0)": {"ζ = 0": [0, 0, 0, 74, 74, 85, 85, 92, 94, 113, 113, 114, 117, 122, 124, 130, 141, 144, 146, "…", 591, 616, 616, 616, 631, 644], "ζ = 1/4*": [25, 41, 69, 74, 80, 90, 93, 95, 111, 112, 114, 116, 118, 125, 129, "…", 613, 615, 618, 630, 639], "ζ = 1/2": [48, 50, 75, 76, 86, 87, 108, 111, 112, 118, 119, 119, 120, 132, 135, "…", 607, 618, 621, 629, 630]}, "(ζ, ζ, 0)": {"ζ = 0": [0, 0, 0, 74, 74, 85, 85, 92, 94, 113, 113, 114, 117, 122, 124, 130, 141, 144, 146, "…", 591, 616, 616, 616, 631, 644], "ζ = 1/4*": [34, 66, 68, 80, 89, 91, 104, 106, 111, 114, 118, 122, 127, 128, 131, "…", 612, 613, 620, 630, 639], "ζ = 1/2": [56, 56, 80, 81, 106, 107, 110, 111, 120, 120, 134, 135, 137, 138, 138, 150, 153, 155, "…", 602, 602, 619, 622, 633, 636]}, "(0, 0, ζ)": {"ζ = 0": [0, 0, 0, 74, 74, 85, 85, 92, 94, 113, 113, 114, 117, 122, 125, 130, 141, 141, 145, 157, 164, "…", 591, 591, 609, 616, 616, 616, 641], "ζ = 1/4*": [25, 25, 71, 71, 86, 98, 111, 114, 116, 116, 121, 121, 124, 124, 134, 136, 139, 140, 140, 149, "…", 597, 597, 605, 619, 619, 621, 639], "ζ = 1/2": [40, 40, 61, 61, 108, 108, 117, 117, 125, 125, 131, 131, 132, 132, 145, 145, 146, 146, 156, 156, 160, 160, 162, 162, 173, 173, 189, 189, 190, 190, "…", 502, 502, 592, 592, 603, 603, 621, 621, 632, 632]}}, "density_of_states": {"bin_width_cm-1": 40, "percent_of_modes": [0, 1, 6, 10, 11, 10, 10, 8, 8, 8, 11, 7, 3, 0, 1, 5, 0]}, "mean_frequency_cm-1": 305, "mean_frequency_by_element_cm-1": {"Zr": 250, "F": 319}, "debye_temperature_of_the_mean_frequency_K": 586, "widest_gap_cm-1": 45, "branch_groups": [{"branches": 108, "range_cm-1": [0, 475], "kinetic_energy_percent": {"F": 79, "Zr": 21}}, {"branches": 4, "range_cm-1": [497, 511], "kinetic_energy_percent": {"F": 94}}, {"branches": 8, "range_cm-1": [556, 644], "kinetic_energy_percent": {"F": 92}}], "zero_point_energy_meV_per_atom": 56.8, "vibrational_free_energy_meV_per_atom": {"50 K": 57, "100 K": 55, "200 K": 46, "298 K": 29, "600 K": -63, "1000 K": -242}, "vibrational_entropy_J_per_K_mol_atoms": {"50 K": 0.9, "100 K": 4.5, "200 K": 13.3, "298 K": 20.8, "600 K": 36.4, "1000 K": 48.7}, "isochoric_heat_capacity_J_per_K_mol_atoms": {"50 K": 2.5, "100 K": 8.5, "200 K": 16.8, "298 K": 20.5, "600 K": 23.7, "1000 K": 24.5}, "isochoric_specific_heat_at_298_K_J_per_g_K": 0.612, "mean_on_site_force_constant_N_per_m": {"Zr": 419, "F": 137}, "rms_displacement_along_one_axis_at_298_K_Å": {"Zr": 0.06, "F": 0.095}, "rms_displacement_along_one_axis_at_0_K_Å": {"Zr": 0.032, "F": 0.06}, "rms_displacement_by_axis_at_298_K_Å": {"Zr": {"c": 0.061, "perpendicular to c": 0.059}, "F": {"c": 0.101, "perpendicular to c": 0.092}}}, "measured": ["Measured on ZrF4 (β, monoclinic, C2/c): heat capacity 24.79 cal/(mol K) (single crystal, 298.15 K).", "Measured on ZrF4 (monoclinic, C2/c): heat capacity 103.7 J/(mol K), or 20.74 J/(K·mol of atoms) (298 K).", "Measured on ZrF4 (monoclinic, C2/c): standard entropy 104.6 J/(mol K) (298 K).", "Measured on ZrF4 (β, monoclinic, C2/c): standard entropy 25 cal/(mol K) (single crystal, 298.15 K)."], "structure": {"cell": {"a": 7.917, "c": 7.73}, "sites": [["Zr", "8k", 0.1804, 0.3173, 0.2301], ["F", "4i", 0, 0.5, 0.2982], ["F", "4j", 0.1646, 0.4617, 0], ["F", "4j", 0.2082, 0.1715, 0], ["F", "4j", 0.3188, 0.8046, 0], ["F", "8k", 0.0597, 0.7886, 0.1928], ["F", "8k", 0.2968, 0.5638, 0.2871]], "relaxed_in": "r²SCAN", "starting_structure": "a measured one from the Crystallography Open Database"}, "ground_state": {"method": "r²SCAN", "program": "dft", "energy_above_hull_meV_per_atom": 0, "magnetic_order": "none"}, "notes_on_the_results": {"notes": ["The zone's boundary is listed only where a wave doubles the cell. The softest mode there has 53% of its kinetic energy on Zr and 47% on F, and moves the atoms mostly perpendicular to c. F moves furthest."]}, "run_times": {"this_property": ["r²SCAN single point (40 atoms, 16 k-points): 23 s on 4 vCPUs (AMD EPYC).", "r²SCAN single point, 146 runs: from 8 s (40 atoms, 16 k-points) to 26 s (80 atoms, 2×2×2 k-mesh) on 16 vCPUs (AMD EPYC), summing to 41 min.", "r²SCAN DFPT permittivity and Born charges with their ground state (40 atoms, 3×3×3 k-mesh, further k-points of its own for the field's response): 23 s on 16 vCPUs (AMD EPYC).", "phonopy, phonon spectrum and thermal properties from given force constants (40 atoms): 7 s on 4 vCPUs (AMD EPYC).", "phonopy, phonon density of states from given force constants (40 atoms): 3 s on 4 vCPUs (AMD EPYC).", "phonopy, phonon dispersion from given force constants (40 atoms): 2 s on 4 vCPUs (AMD EPYC).", "Together these used 11 vCPU-hours."]}}